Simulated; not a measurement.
{"formula": "Tb2Co7B3", "space_group": "P6/mmm", "property": "magnetic ground state among collinear orders", "method": {"name": "r²SCAN", "program": "our DFT code", "known_error": "On metals of V to Ni other than oxides and halides in our tests, it told rightly whether a magnet has a net moment or is an antiferromagnet in 82 of 96, made strong magnets' net moments 14% too large on average, and gave moments to 13 of 22 that have no magnetic order. Its competing phases and elements may have used any of our builds. Put on one zero, their energies agreed within 0.13 meV per atom in nine of ten, but about one magnetic run in fifty ended in another state."}, "notes": ["The moments are spins alone, and a site's is that within a sphere whose radius is about 0.4 of its atom's shortest bond.", "A label such as Tb1 counts that element's sites, in the structure's order.", "Moments that are too large can reverse the polarisation's sign, as they do in iron.", "Tb is calculated as trivalent, with its 4f electrons held in the core, so their moment and levels are left out. Its PAW file is pslibrary's, regenerated with an added f projector that was set by agreement with VASP.", "r²SCAN puts the magnetic metals Cr, Fe and Co too low in energy beside many of their compounds, so one that has been made can seem unstable, most of all where that element is among its competing phases.", "In our tests r²SCAN made most magnetic metals' net moments too large, a few by over half. A weak moment can be several times too large, and even a large one may not be real."], "caution": "Some of these results are doubtful; see the notes after them.", "values": {"magnetic_order_without_4f_moments": "ferromagnetic", "net_moment_without_4f_moments_μB_per_formula_unit": 5.63, "magnetisation_without_4f_moments_T": 0.47, "site_moments_without_4f_moments_μB": {"Tb1": -0.23, "Tb3": -0.13, "Co1": 1.95, "Co2": 1.35, "Co3": 0.21, "B2": -0.03}, "list_of_orders": [{"order": "parallel spins with another filling of the orbitals", "energy_meV_per_magnetic_atom": -6.7}, {"order": "parallel spins", "energy_meV_per_magnetic_atom": 0}, {"order": "spins opposed in none of the Co1–Co2 pairs at 2.42 Å and all of the Co2–Co2 pairs at 8.73 Å", "energy_meV_per_magnetic_atom": 5.0}, {"order": "spins opposed in all of the Co1–Co2 pairs at 2.42 Å and none of the Co2–Co2 pairs at 8.73 Å (1.1 μB on Co)", "energy_meV_per_magnetic_atom": 218}]}, "structure": {"cell": {"a": 5.035, "c": 12.586}, "sites": [["Tb", "1a", 0, 0, 0], ["Tb", "1b", 0, 0, 0.5], ["Tb", "2e", 0, 0, 0.2637], ["Co", "2c", "1/3", "2/3", 0], ["Co", "6i", 0.5, 0, 0.1535], ["Co", "6i", 0.5, 0, 0.3851], ["B", "2d", "1/3", "2/3", 0.5], ["B", "4h", "1/3", "2/3", 0.2707]], "relaxed_in": "r²SCAN", "starting_structure": "a calculated one from the Materials Project"}, "ground_state": {"method": "r²SCAN", "program": "our DFT code", "energy_above_hull_meV_per_atom": 38}, "notes_on_the_results": {"notes": ["By their coarse meshes of k-points, the list's energies can be several meV off.", "The polarisation is averaged over about 0.1 eV, and is negative since it favours the minority spin.", "This is the lowest state found from 15 collinear starts. The list's distances and energies, per magnetic atom, are from rougher runs with fewer k-points, on the structure relaxed from parallel spins. With the two compared states relaxed and with the full k-points, the best other state lies 4.6 meV per magnetic atom higher. The list leaves out further states, from +56 up. The atoms that count as magnetic here are 4/7 of the Co."]}}